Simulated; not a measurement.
{"formula": "WTe2", "space_group": "Pmn2_1", "property": "relaxed structure and ground state", "method": {"name": "vdW-DF2", "program": "VASP 6.6.1", "in_general": "The crystal is relaxed with density functional theory in VASP, a plane-wave PAW code, using vdW-DF2, a nonlocal van der Waals functional, with spin. DFT starts from a learned potential's guess (PET-MAD or PET-OMat) where that lies near the starting structure, and from the starting structure too where the guess goes far. A few collinear magnetic orders are tried wherever a moment survives, and the relaxation keeps the starting symmetry unless such an order lowers it. All this is at 0 K, for perfectly ordered crystals, without zero-point energy, spin–orbit coupling or a Hubbard U. VASP gives the energies, forces and stresses, and our own optimiser moves the atoms and the cell, with the stress corrected for the finite cutoff."}, "values": {"volume_Å3_per_atom": 29.99, "density_g_per_cm3": 8.1, "formation_energy_eV_per_atom": 0.02, "band_gap_eV": 0.0, "magnetic_order": "none"}, "structure": {"cell": {"a": 3.669, "b": 6.49, "c": 15.113}, "sites": [["W", "2a", 0, 0.0725, 0], ["W", "2a", 0, 0.577, 0.485], ["Te", "2a", 0, 0.1749, 0.3929], ["Te", "2a", 0, 0.3302, 0.8512], ["Te", "2a", 0, 0.6704, 0.0921], ["Te", "2a", 0, 0.8346, 0.6338]], "relaxed_in": "vdW-DF2", "starting_structure": "a calculated one from the Materials Project", "before_relaxation": {"space_group": "Pmn2_1", "cell": {"a": 3.519, "b": 6.302, "c": 15.006}, "sites": [["W", "2a", 0, 0.044, 0], ["W", "2a", 0, 0.6004, 0.4856], ["Te", "2a", 0, 0.2042, 0.3955], ["Te", "2a", 0, 0.3027, 0.8545], ["Te", "2a", 0, 0.648, 0.0901], ["Te", "2a", 0, 0.8577, 0.6312]]}}, "notes_on_the_results": {"notes": ["Relaxed WTe₂: space group Pmn2_1, which is within 0.1 Å of space group Pnma, 12 atoms in the primitive cell, 29.99 Å³ per atom, 8.10 g/cm³", "Neighbours: W1 has 6 Te (3 at 2.80, 2 at 2.93 and 1 at 2.96 Å) and 2 W at 2.93 Å [WTe₆ octahedron, angles 77 to 117°]. W2 has 6 Te (3 at 2.80, 2 at 2.93 and 1 at 2.96 Å) and 2 W at 2.93 Å [WTe₆ octahedron, angles 77 to 117°]. Te1 has 3 W (2 at 2.93 and 1 at 2.96 Å). Te2 has 3 W at 2.80 Å. Te3 has 3 W (2 at 2.93 and 1 at 2.96 Å). Te4 has 3 W at 2.80 Å.", "The strongest bonds, judged by their lengths, form layers, and the shortest contact between those is Te–Te at 4.32 Å.", "Formation energy: 0.020 eV per atom, from bcc W (space group Im-3m) and trigonal Te (space group P3_121).", "Magnetism: no moments. No lower state came from starting with parallel spins.", "Band gap (vdW-DF2): none, as the valence and conduction bands overlap, by at least 0.09 eV. The density of states at the Fermi level, averaged over about 0.1 eV, is 0.15 per eV per atom."]}, "run_times": {"this_calculation": ["VASP, vdW-DF2 single point, 3 runs (12 atoms, light settings): from 66 s (16 k-points, spin-polarised) to 2.9 min (80 k-points, spin-polarised) on 16 vCPUs, summing to 5.4 min.", "The learned potential PET-OMat, finite-difference Hessian to precondition DFT's relaxation, 3 runs (12 atoms): 10 to 14 s each on 4 vCPUs (AMD EPYC), summing to 35 s.", "VASP, vdW-DF2 relaxation, 3 runs (12 atoms): from 4.2 min (56 k-points, 3 steps) to 12 min (56 k-points, 10 steps) on 16 vCPUs (Intel Xeon), summing to 20 min.", "VASP, vdW-DF2 single point with band energies (12 atoms, 140 k-points, bands at 339 k-points): 6.3 min on 16 vCPUs (AMD EPYC).", "Together these used 8.6 vCPU-hours."]}}